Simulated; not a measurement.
{"formula": "Fe3PdN", "space_group": "Pm-3m", "property": "core-level shift in X-ray photoemission", "of": {"line": "N 1s", "reference": "TiN, in space group 225"}, "method": {"name": "r²SCAN without spin–orbit coupling, with a core electron lifted to the Fermi level on one atom in a supercell of 40 atoms, and the valence electrons relaxed (ΔSCF). Our own script subtracts the reference crystal's result", "program": "VASP 6.6.1", "known_error": "Our only tests on magnets were ten lines of Fe, Co, Ni, NiO, Co₃Sn₂S₂, CuBi₂O₄ and VN (to which r²SCAN gives moments), of which divalent Cu's lay 1.5 eV below the measured one, and the others from 0.7 below to 0.4 above, while in ionic oxides without moments most lines were about 1 eV too high."}, "notes": ["The spins were started in the crystal's ferromagnetic order. The reference, TiN, is calculated with no moments allowed, so any shift includes what the moments themselves do.", "A positive shift is a higher binding energy than the reference's. The initial-state part is from the level's depth in the ground state, and the screening part is positive where the hole is screened less well than in the reference. Satellites, vibrations and surfaces are left out.", "The level's depth is from the crystal's own cell, and the screening part from two runs of the supercell with the same settings, with the hole and without. There the hole's atom is a species of its own, and the others may have softer PAW files.", "The reference was calculated at its measured structure.", "The remaining notes are on the crystal's structure and ground state.", "r²SCAN can give a metal moments that are too large, or that the real one lacks, and can choose the wrong order."], "structure": {"cell": {"a": 3.846}, "sites": [["Fe", "3c", 0, 0.5, 0.5], ["Pd", "1a", 0, 0, 0], ["N", "1b", 0.5, 0.5, 0.5]], "relaxed_in": "r²SCAN", "starting_structure": "a calculated one from the Materials Project"}, "values": {"binding_energy_from_the_fermi_level_eV": 397.6, "binding_energy_shift_eV": 0.43, "initial_state_part_eV": 0.5, "screening_part_eV": -0.06, "counted_from": "the Fermi level", "reference_counted_from": "the Fermi level"}, "ground_state": {"method": "r²SCAN", "program": "our DFT code", "energy_above_hull_meV_per_atom": 0, "magnetic_order": "ferromagnetic"}, "run_times": {"this_property": ["VASP, r²SCAN ground state with its core levels, 2 runs: 46 s (2 atoms, 22×22×22 k-mesh) and 47 s (5 atoms, 1,458 k-points, spin-polarised) on 16 vCPUs.", "VASP, r²SCAN ΔSCF core-level binding energy from a ground state and a core-hole run, 2 runs: 6.1 min (54 atoms, 4×4×4 k-mesh) and 34 min (40 atoms, 54 k-points, spin-polarised) on 16 vCPUs (AMD EPYC).", "Together these used 11 vCPU-hours.", "Its runs, timed or not, include those on its reference."]}}